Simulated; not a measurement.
{"formula": "Ba3SbN", "space_group": "P6_3/mmc", "property": "Raman spectrum", "method": {"name": "harmonic modes at Γ, from force constants by displacements in r²SCAN+rVV10, and Born charges and Raman tensors by perturbation theory in r²SCAN, with Placzek's formula for a powder's areas at 532 nm and 300 K, off resonance", "program": "The DFT code, with our own scripts for the modes, their symmetries and their areas", "known_error": "In our tests on 40 insulators, half of 110 measured Raman lines were met within 1.4%, and nine in ten within 7%; the line of largest area was the one that is measured strongest in 8 of 10 crystals (whose spectra we took from memory), and no efficiency was set against a measured one."}, "notes": ["Strongest means of largest area. Widths aren't calculated, and a narrow line may stand taller.", "The values leave out spin–orbit coupling.", "The remaining notes are on the crystal's structure and ground state.", "Without spin–orbit coupling, a narrow gap in r²SCAN+rVV10 of a compound of Sb, Te, Hg or Tl can be too wide as well as too narrow."], "caution": "Some of these results are doubtful; see the notes after them.", "structure": {"cell": {"a": 7.529, "c": 6.627}, "sites": [["Ba", "6h", 0.8396, 0.6792, 0.25], ["Sb", "2c", "1/3", "2/3", 0.25], ["N", "2a", 0, 0, 0]], "relaxed_in": "r²SCAN+rVV10", "starting_structure": "a calculated one from the Materials Project"}, "values": {"lines_allowed_by_symmetry": 5, "strongest_line_cm-1": 57, "strongest_line_percent_of_area": 50, "strongest_line_efficiency_1e-9_per_cm_per_sr": 2500, "total_efficiency_1e-9_per_cm_per_sr": 5000, "lines": [{"frequency_cm-1": 49, "symmetry": "E1g", "area_percent_of_strongest": null, "kinetic_energy_and_motion": "Ba 100%"}, {"frequency_cm-1": 57, "symmetry": "E2g", "area_percent_of_strongest": 100, "kinetic_energy_and_motion": "Ba 71%, Sb 29%"}, {"frequency_cm-1": 86, "symmetry": "E2g", "area_percent_of_strongest": 33, "kinetic_energy_and_motion": "Sb 71%, Ba 29%"}, {"frequency_cm-1": 104, "symmetry": "E2g", "area_percent_of_strongest": "<1", "kinetic_energy_and_motion": "Ba 99%"}, {"frequency_cm-1": 156, "symmetry": "A1g", "area_percent_of_strongest": 65, "kinetic_energy_and_motion": "Ba 100%"}], "optical_modes_by_where_symmetry_allows_them": {"Raman": "A1g + E1g + 3E2g", "infrared": "2A2u + 3E1u", "neither Raman nor infrared": "A2g + 2B1g + B1u + 2B2u + 2E2u"}, "mean_electronic_permittivity": 9.0}, "ground_state": {"method": "r²SCAN+rVV10", "program": "dft", "energy_above_hull_meV_per_atom": 0, "magnetic_order": "none"}, "notes_on_the_results": {"notes": ["Its lines under 50 cm⁻¹ aren't counted among the strongest, in the shares or in the efficiencies. They lie close to the laser's own line, and their areas go nearly as the inverse square of an unsure frequency. As calculated, and in percent of the strongest line above 50 cm⁻¹, the area is 212 at 49 cm⁻¹.", "The line at 156 cm⁻¹ is 65% as strong as the strongest, so the calculation's error could make them change places.", "With a least direct gap of only 1.05 eV in r²SCAN+rVV10, the Raman strengths are rough, and in our test a gap of 1.2 eV gave ZnO the wrong strongest line. They grow fast as a gap narrows, so any error in the gap shows in them, and a laser of 2.33 eV that is near the real gap, or above it, gives other strengths, by resonance.", "A separate calculation of its harmonic spectrum, by frozen waves, found no imaginary mode at its own wavevectors.", "The remaining notes are on the crystal's structure and ground state.", "Learned potentials relaxed some other structures of this formula and put them higher, and DFT didn't calculate them, so one may still be lower."]}, "run_times": {"this_property": ["r²SCAN+rVV10 finite-difference Γ-point phonons with their ground state (10 atoms, 80 k-points): 30 s on 16 vCPUs (AMD EPYC).", "r²SCAN DFPT permittivity and Born charges with their ground state (10 atoms, 80 k-points, 252-point k-mesh for the density and further k-points of its own for the field's response): 31 s on 16 vCPUs (AMD EPYC).", "r²SCAN DFPT Raman tensors and χ⁽²⁾ with their ground state (10 atoms, 36 k-points, 7×7×7 k-mesh for the density and further k-points of its own for the field's response): 5.9 min on 16 vCPUs (AMD EPYC).", "Together these used 1.8 vCPU-hours."]}}